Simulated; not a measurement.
{"series": "recombinative desorption, as the cover of the other sites changes (reaction: Cl* + H* → HCl(g); crystal: Si₀.₅Ge₀.₅; face: (001)-2×1; strain: that of growth on Si; at the two atoms of one dimer (Si–Cl and Ge–H))", "what_changes": "the cover of the other sites", "about": "These values are gathered from the members' own records, and the series may have further members that aren't given here. A pair of members is compared in the methods that have both. The methods disagree on it if two put it in opposite orders, each by more than any stated margin, and it's otherwise too close to tell if one is within that margin. Signs are counted likewise. A percentage is null where the mean size is within the margin. Agreement between methods doesn't show that they're right.", "quantities": [{"quantity": "the largest rise on the whole way from the reactants to the products, any desorption included, in eV", "methods_and_checks": [{"for": ["H"], "about": "Plane-wave PAW DFT on slabs in the DFT code, with no zero-point terms. A learned potential proposed the structures, r²SCAN+rVV10 converged them, and any other method is a single point on those. This sort of step missed our check against measurements. Against 6 measured barriers to the desorption of H₂ from Si, Ge and diamond, and of HCl and HBr from Ge, with zero-point terms added and the lowest of our mechanisms for each, r²SCAN+rVV10 was off by 0.33 eV on average (15% of their mean size), and too high in 4. On the same structures the error was 0.34 eV (15%) in HSE06-D3(BJ), 0.43 eV (19%) in rev-vdW-DF2, 0.49 eV (21%) in RPBE. Of 8 differences over 0.3 eV between those cases, r²SCAN+rVV10 had the right sign in 8, and was off by 0.63 eV (39%) on average. Most of the references rest on desorption peaks with an assumed prefactor, and are uncertain by about 15%. The largest misses, on diamond, are each for one mechanism. RPBE has no dispersion term, so can put a state that dispersion binds, as it does a large adsorbed molecule, far too high. The methods' agreement is therefore also counted without it. A value “on a cluster” is a hybrid's on the slab, corrected to the named method on a cluster that is cut from it, and so isn't independent of that hybrid's."}, {"for": ["none"], "about": "Plane-wave PAW DFT on slabs in the DFT code, with no zero-point terms. A learned potential proposed the structures, r²SCAN+rVV10 converged them, and any other method is a single point on those. This sort of step missed our check against measurements. Against 6 measured barriers to the desorption of H₂ from Si, Ge and diamond, and of HCl and HBr from Ge, with zero-point terms added and the lowest of our mechanisms for each, r²SCAN+rVV10 was off by 0.33 eV on average (15% of their mean size), and too high in 4. On the same structures the error was 0.34 eV (15%) in HSE06-D3(BJ), 0.43 eV (19%) in rev-vdW-DF2, 0.49 eV (21%) in RPBE. Of 8 differences over 0.3 eV between those cases, r²SCAN+rVV10 had the right sign in 8, and was off by 0.63 eV (39%) on average. Most of the references rest on desorption peaks with an assumed prefactor, and are uncertain by about 15%. The largest misses, on diamond, are each for one mechanism. RPBE has no dispersion term, so can put a state that dispersion binds, as it does a large adsorbed molecule, far too high. The methods' agreement is therefore also counted without it."}], "members": [{"member": "H", "note": "No saddle was found.", "r²SCAN+rVV10": 2.63, "HSE06-D3(BJ)": 2.59, "rev-vdW-DF2": 2.24, "RPBE": 1.92, "ωB97M-V on a cluster": 2.68}, {"member": "none", "note": "No saddle was found. Its own record lists a doubt.", "r²SCAN+rVV10": 2.41, "HSE06-D3(BJ)": 2.35, "rev-vdW-DF2": 2.04, "RPBE": 1.78}], "agreement": {"margin": 0.03, "all methods but RPBE and ωB97M-V on a cluster": {"on_each_member's_sign": {"agree": 2, "disagree": 0}, "on_each_pair's_order": {"agree": 1, "disagree": 0}}, "all methods": {"on_each_member's_sign": {"agree": 2, "disagree": 0}, "on_each_pair's_order": {"agree": 1, "disagree": 0}}, "HSE06-D3(BJ) against r²SCAN+rVV10": {"on_each_member's_sign": {"agree": 2, "disagree": 0}, "on_each_pair's_order": {"agree": 1, "disagree": 0}, "mean_difference": -0.05, "mean_absolute_difference_as_percent_of_the_mean_size": 2.0, "mean_absolute_difference_in_changes_between_members_as_percent_of_their_mean_size": 9.1}, "rev-vdW-DF2 against r²SCAN+rVV10": {"on_each_member's_sign": {"agree": 2, "disagree": 0}, "on_each_pair's_order": {"agree": 1, "disagree": 0}, "mean_difference": -0.38, "mean_absolute_difference_as_percent_of_the_mean_size": 15.1, "mean_absolute_difference_in_changes_between_members_as_percent_of_their_mean_size": 9.1}, "RPBE against r²SCAN+rVV10": {"on_each_member's_sign": {"agree": 2, "disagree": 0}, "on_each_pair's_order": {"agree": 1, "disagree": 0}, "mean_difference": -0.67, "mean_absolute_difference_as_percent_of_the_mean_size": 26.6, "mean_absolute_difference_in_changes_between_members_as_percent_of_their_mean_size": 36.4}}}, {"quantity": "the reaction energy, in eV", "methods_and_checks": [{"for": ["H"], "about": "Plane-wave PAW DFT on slabs in the DFT code, with no zero-point terms. A learned potential proposed the structures, r²SCAN+rVV10 converged them, and any other method is a single point on those. This sort of step missed our check against measurements. Against 6 measured barriers to the desorption of H₂ from Si, Ge and diamond, and of HCl and HBr from Ge, with zero-point terms added and the lowest of our mechanisms for each, r²SCAN+rVV10 was off by 0.33 eV on average (15% of their mean size), and too high in 4. On the same structures the error was 0.34 eV (15%) in HSE06-D3(BJ), 0.43 eV (19%) in rev-vdW-DF2, 0.49 eV (21%) in RPBE. Of 8 differences over 0.3 eV between those cases, r²SCAN+rVV10 had the right sign in 8, and was off by 0.63 eV (39%) on average. Most of the references rest on desorption peaks with an assumed prefactor, and are uncertain by about 15%. The largest misses, on diamond, are each for one mechanism. RPBE has no dispersion term, so can put a state that dispersion binds, as it does a large adsorbed molecule, far too high. The methods' agreement is therefore also counted without it. A value “on a cluster” is a hybrid's on the slab, corrected to the named method on a cluster that is cut from it, and so isn't independent of that hybrid's."}, {"for": ["none"], "about": "Plane-wave PAW DFT on slabs in the DFT code, with no zero-point terms. A learned potential proposed the structures, r²SCAN+rVV10 converged them, and any other method is a single point on those. This sort of step missed our check against measurements. Against 6 measured barriers to the desorption of H₂ from Si, Ge and diamond, and of HCl and HBr from Ge, with zero-point terms added and the lowest of our mechanisms for each, r²SCAN+rVV10 was off by 0.33 eV on average (15% of their mean size), and too high in 4. On the same structures the error was 0.34 eV (15%) in HSE06-D3(BJ), 0.43 eV (19%) in rev-vdW-DF2, 0.49 eV (21%) in RPBE. Of 8 differences over 0.3 eV between those cases, r²SCAN+rVV10 had the right sign in 8, and was off by 0.63 eV (39%) on average. Most of the references rest on desorption peaks with an assumed prefactor, and are uncertain by about 15%. The largest misses, on diamond, are each for one mechanism. RPBE has no dispersion term, so can put a state that dispersion binds, as it does a large adsorbed molecule, far too high. The methods' agreement is therefore also counted without it."}], "members": [{"member": "H", "r²SCAN+rVV10": 2.63, "HSE06-D3(BJ)": 2.59, "rev-vdW-DF2": 2.24, "RPBE": 1.92, "ωB97M-V on a cluster": 2.68}, {"member": "none", "note": "Its own record lists a doubt.", "r²SCAN+rVV10": 2.41, "HSE06-D3(BJ)": 2.35, "rev-vdW-DF2": 2.04, "RPBE": 1.71}], "agreement": {"margin": 0.03, "all methods but RPBE and ωB97M-V on a cluster": {"on_each_member's_sign": {"agree": 2, "disagree": 0}, "on_each_pair's_order": {"agree": 1, "disagree": 0}}, "all methods": {"on_each_member's_sign": {"agree": 2, "disagree": 0}, "on_each_pair's_order": {"agree": 1, "disagree": 0}}, "HSE06-D3(BJ) against r²SCAN+rVV10": {"on_each_member's_sign": {"agree": 2, "disagree": 0}, "on_each_pair's_order": {"agree": 1, "disagree": 0}, "mean_difference": -0.05, "mean_absolute_difference_as_percent_of_the_mean_size": 2.0, "mean_absolute_difference_in_changes_between_members_as_percent_of_their_mean_size": 9.1}, "rev-vdW-DF2 against r²SCAN+rVV10": {"on_each_member's_sign": {"agree": 2, "disagree": 0}, "on_each_pair's_order": {"agree": 1, "disagree": 0}, "mean_difference": -0.38, "mean_absolute_difference_as_percent_of_the_mean_size": 15.1, "mean_absolute_difference_in_changes_between_members_as_percent_of_their_mean_size": 9.1}, "RPBE against r²SCAN+rVV10": {"on_each_member's_sign": {"agree": 2, "disagree": 0}, "on_each_pair's_order": {"agree": 1, "disagree": 0}, "mean_difference": -0.705, "mean_absolute_difference_as_percent_of_the_mean_size": 28.0, "mean_absolute_difference_in_changes_between_members_as_percent_of_their_mean_size": 4.5}}}]}